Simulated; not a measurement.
{"formula": "Ba2TiPoO6", "space_group": "Fm-3m", "property": "orbital make-up of the electronic states", "method": {"name": "r²SCAN, with Löwdin's projections of the states", "program": "our DFT code", "known_error": "In our tests on 61 crystals, our DFT code and VASP agreed within 0.05 eV on a centre and 1 point on a share nine times in ten, but another choice of orbitals often changes a share by 10 to 60% of itself, and typically moves a centre by 0.1 eV, or by 0.3 for an early metal's d and 0.7 for a metal's p."}, "notes": ["Our DFT code projects the states on free atoms' orbitals, made orthogonal by Löwdin's method, and our own script averages over energy, so counts and shares are approximate.", "A shell's centre is the mean energy of the middle 80% of its filled states, over all its element's atoms, and its marks are the means around their 10% and 90% points. Its count includes its share of the bonds, so a formally empty shell has one too.", "What a shell has below the lowest energy that is counted, as in the 2s bands of N, O and F, is left out, so its count can be short.", "Energies are from the valence-band top, and states are counted down to −12 eV, or −17 for Ba 5p. A shell may have gaps between its marks, so its centre is a mean and needn't be a level. Weight in a distant band can pull a mark far out, and the centre too.", "The shares of the highest filled and the lowest empty state are means over any states that are degenerate with them. Those within 0.3 eV can differ, since a flatter band nearby can outweigh that state.", "The rest of the states lies in shells that aren't named, such as most elements' outer s, or in no orbital, as between the atoms. Most metals' empty p shells aren't projected on, so their neighbours' counts and shares take in part of that weight.", "The empty d shell of Ba is projected on for the shares, and not for the counts.", "The d shell of Ba is wide enough to take in part of the neighbours' states, so its weight in the filled states can be too high.", "These states are calculated without spin–orbit coupling, which would split Ba 5p and Po 6p.", "The remaining notes are on the crystal's structure and ground state.", "Nearly all the compounds of Po from which the hull is built are copies of like elements' compounds, so a missing competing phase is likelier than usual.", "Without spin–orbit coupling, the gap in r²SCAN of a compound of Pb, Bi or Po can be far wider than the real one, as it is in PbTe and Bi₂Te₃.", "With spin–orbit coupling a gap in r²SCAN is usually too narrow, so it needn't be nearer the real one than the gap without."], "values": {"filled_shells": {"Ba 5p": {"electrons_per_atom": 5.9, "centre_eV": -11.8, "lower_mark_eV": -12.0, "upper_mark_eV": -11.2}, "Ti 3d": {"electrons_per_atom": 2.0, "centre_eV": -3.81, "lower_mark_eV": -5.6, "upper_mark_eV": -1.9}, "Po 6p": {"electrons_per_atom": 1.6, "centre_eV": -5.52, "lower_mark_eV": -6.0, "upper_mark_eV": -3.9}, "O 2p": {"electrons_per_atom": 5.1, "centre_eV": -2.82, "lower_mark_eV": -5.1, "upper_mark_eV": -1.4}}, "shares_within_0.3_eV_of_the_valence_band_top_percent": {"O 2p": 76, "Ti 3d": 3, "Po 6p": 1, "the rest": 21}, "shares_within_0.3_eV_of_the_conduction_band_bottom_percent": {"Ti 3d": 74, "O 2p": 12, "Po 6p": 5, "Ba 5d": 5, "the rest": 5}, "shares_of_the_highest_filled_state_percent": {"O 2p": 79, "the rest": 21}, "shares_of_the_lowest_empty_state_percent": {"Ti 3d": 69, "Po 6p": 13, "O 2p": 9, "the rest": 9}}, "structure": {"cell": {"a": 8.392}, "sites": [["Ba", "8c", 0.25, 0.25, 0.25], ["Ti", "4a", 0, 0, 0], ["Po", "4b", 0.5, 0.5, 0.5], ["O", "24e", 0.2352, 0, 0]], "relaxed_in": "r²SCAN", "starting_structure": "a guess, made by putting other elements into another crystal's structure, with its cell estimated from like compounds, by learned potentials and a fit to DFT's volumes"}, "ground_state": {"method": "r²SCAN", "program": "our DFT code", "energy_above_hull_meV_per_atom": 18, "magnetic_order": "none"}, "notes_on_the_results": {"notes": ["The highest energy at which Ba 5p holds most of the states is −11.59 eV, and the next band begins 5.35 eV above that."]}, "run_times": {"this_property": ["Our DFT code, r²SCAN single point with density of states, 2 runs (10 atoms, 5×5×5 k-mesh, 12×12×12 k-mesh for the density of states): 9 to 11 s each on 16 vCPUs (Intel Xeon).", "Of these, the runs added for the analysis of the shells (methods run: r²SCAN) used 2.9 vCPU-minutes.", "Of these, the runs added for the analysis of the band edges (methods run: r²SCAN) used 2.4 vCPU-minutes.", "A calculation may also rest on runs that weren't added for it."]}}